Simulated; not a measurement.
{"formula": "PbAcAg2F8", "space_group": "P-1", "property": "plasma frequency and Fermi velocity", "method": {"name": "r²SCAN", "program": "The DFT code and BoltzTraP2 26.3.1", "known_error": "In our tests on 28 metals, its plasma frequencies missed the measured ones by 13% in the median and were mostly too high, most of all in the magnets Fe and FeSn, at 1.7 and 2.6 times the measured."}, "notes": ["BoltzTraP2 interpolated the bands from 1497 irreducible k-points. The sums over the Fermi surface are at 300 K, without spin–orbit coupling. The plasma frequency is Drude's, unscreened. All electrons are taken to have one mean free path λ, which isn't calculated. Correlations that make electrons heavier are left out.", "These are the figures of the magnetic order that is given, and can change much with that order.", "The remaining notes are on the crystal's structure and ground state.", "Without a U, r²SCAN can turn an insulating oxide or halide with moments into a metal.", "r²SCAN can give a metal moments that are too large, or that the real one lacks, and can choose the wrong order."], "caution": "The crystal's structure or ground state is in some doubt; see the notes after the results.", "structure": {"cell": {"a": 4.21, "b": 5.677, "c": 8.345, "alpha": 84.69, "beta": 89.88, "gamma": 84.81}, "sites": [["Ag", "2i", 0.4815, 0.4883, 0.2302], ["Pb", "1a", 0, 0, 0], ["Ac", "1b", 0, 0, 0.5], ["F", "2i", 0.0505, 0.749, 0.7645], ["F", "2i", 0.059, 0.747, 0.2734], ["F", "2i", 0.4614, 0.2541, 0.9798], ["F", "2i", 0.4655, 0.2444, 0.4645]], "relaxed_in": "r²SCAN", "starting_structure": "a calculated one from the Alexandria database"}, "values": {"plasma_frequency_eV": 0.41, "rms_fermi_velocity_1e5_m_per_s": 0.37, "resistivity_times_mean_free_path_1e-16_ohm_m2": 119, "lowest_plasma_frequency_eV": 0.3, "highest_plasma_frequency_eV": 0.5, "resistivity_times_mean_free_path_along_best_axis_1e-16_ohm_m2": 80.2, "resistivity_times_mean_free_path_along_worst_axis_1e-16_ohm_m2": 204, "spin_polarisation_of_current_percent": -100}, "ground_state": {"method": "r²SCAN", "program": "dft", "energy_above_hull_meV_per_atom": 74, "magnetic_order": "ferromagnetic", "kind_of_order_is_decided_in_this_method": false}, "notes_on_the_results": {"notes": ["The plasma frequency is 0.50 eV at 6° from [11−1], 0.40 at 25° from b and 0.30 at 30° from a, with a root mean square of 0.41.", "The resistivity times λ is 80.2 × 10⁻¹⁶ Ω m² at 8° from [11−1], 127 at 21° from b and 204 at 26° from the normal to the bc plane, with a harmonic mean of 119.", "The mean plasma frequency is 0.00 eV for the majority spin and 0.41 eV for the minority spin, which add in squares. In these sums the two spins have 0.00 and 0.77 states per eV and atom. With one relaxation time, the current's spin polarisation is 100%, in favour of the minority spin.", "The remaining notes are on the crystal's structure and ground state.", "The magnetic order is undecided, since the lowest states are too close to rank with confidence.", "The ground state's Fermi level lies about 0.2 eV above a gap of about 0.4 eV, with 1 electron between them for every 12 atoms, and about 0.1 eV below a gap of about 3.6 eV, with 1 hole between them for every 12 atoms."]}, "run_times": {"this_property": ["r²SCAN single point with band energies, 7 runs (12 atoms, 576 k-points, spin-polarised): from 1.7 min to 4.1 min (both of those: bands at 499 k-points) on 16 vCPUs, summing to 21 min.", "BoltzTraP2, band interpolation and Boltzmann transport, 3 runs (12 atoms, 2 bands): from 2 s (190 irreducible k-points) to 9 s (1,497 irreducible k-points) on 4 vCPUs (AMD EPYC), summing to 13 s.", "Together these used 5.6 vCPU-hours."]}}